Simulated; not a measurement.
{"formula": "C7H7N3O6", "space_group": "P-1", "property": "refractive index and optical absorption", "method": {"name": "r²SCAN+rVV10 by independent particles, moved to HSE06's gap, without excitons, local fields, phonons or spin–orbit coupling", "program": "dft", "known_error": "In our tests on 54 crystals with direct gaps over 1.2 eV, it missed the refractive index measured below the gap by 3% on average, while Abbe numbers were about a quarter too high, and absorption near the edge was often only half the measured."}, "notes": ["Local fields would lower the index and the absorption most for light polarised perpendicular to its chains.", "The onsets share the error of HSE06's gap. In our tests on 150 semiconductors to which it gave 1 to 4 eV, HSE06 missed the measured gap by 0.3 eV on average, and was up to about 1 eV too narrow in ionic ones.", "Coordinates of k are in the reciprocal axes of the conventional cell.", "The remaining notes are on the crystal's structure and ground state.", "The gap in r²SCAN+rVV10 is typically 20 to 30% too narrow, by our tests."], "structure": {"cell": {"a": 5.544, "b": 8.793, "c": 9.275, "alpha": 87.57, "beta": 100.06, "gamma": 104.93}, "sites": [["C", "2i", 0.0492, 0.326, 0.3071], ["C", "2i", 0.0145, 0.747, 0.9861], ["C", "2i", 0.1195, 0.6181, 0.7936], ["C", "2i", 0.1615, 0.1977, 0.1187], ["C", "2i", 0.1555, 0.6569, 0.9427], ["C", "2i", 0.3553, 0.1151, 0.6584], ["C", "2i", 0.4012, 0.8555, 0.4098], ["H", "2i", 0.0005, 0.1365, 0.6192], ["H", "2i", 0.082, 0.3515, 0.4226], ["H", "2i", 0.0391, 0.7816, 0.0995], ["H", "2i", 0.3155, 0.199, 0.3425], ["H", "2i", 0.2943, 0.6158, 0.0204], ["H", "2i", 0.2941, 0.092, 0.9725], ["H", "2i", 0.4091, 0.0541, 0.1546], ["O", "2i", 0.1694, 0.148, 0.5706], ["O", "2i", 0.2077, 0.8703, 0.3207], ["O", "2i", 0.2339, 0.4957, 0.6124], ["O", "2i", 0.3498, 0.0632, 0.7836], ["O", "2i", 0.4135, 0.8244, 0.5422], ["O", "2i", 0.4115, 0.4723, 0.8371], ["N", "2i", 0.1833, 0.2356, 0.2626], ["N", "2i", 0.3038, 0.1119, 0.0811], ["N", "2i", 0.2632, 0.5222, 0.7436]], "relaxed_in": "r²SCAN+rVV10", "starting_structure": "a measured one from the Crystallography Open Database"}, "values": {"refractive_index_at_long_wavelengths": 1.8, "electronic_permittivity": 3.23, "refractive_index_at_589_nm": 1.88, "refractive_index_at_589_nm_by_polarisation": {"at 48° from b": 1.49, "nearly perpendicular to the ab plane": 1.91, "at 34° from a": 2.17}, "birefringence_at_long_wavelengths": 0.54, "birefringence_at_589_nm": 0.674, "abbe_number": 12, "onset_of_direct_absorption_at_1_per_μm_eV": 3.42, "onset_above_band_gap_eV": 0.02, "onset_of_direct_absorption_at_10_per_μm_eV": 3.57, "direct_absorption_at_589_nm_per_μm": 0, "efficiency_of_an_ideal_solar_cell_0.5_μm_thick_by_direct_absorption_percent": 1.6}, "ground_state": {"method": "r²SCAN+rVV10", "program": "dft", "energy_above_hull_meV_per_atom": 292, "magnetic_order": "none"}, "notes_on_the_results": {"notes": ["Every transition is moved up by 0.93 eV, which makes the least direct gap 3.41 eV, as in HSE06. That is also its band gap, to within 0.02 eV.", "The transition across r²SCAN+rVV10's least direct gap, at a point near k = (−0.48, 0.48, 0.39), is weak: its Kane energy 2|p|²/m is 0.10 eV, as a mean over polarisations. No transition at that point up to 3.0 eV higher has a mean Kane energy of 1 eV.", "Some polarisation reaches 1 per μm at 3.41 eV, and at 4.41 eV all of them do, a spread of 1.00 eV. The first polarisation lies at 29° from b and the last at 46° from b, 74° apart.", "Up to 10 eV, the mean ε₂, smoothed by 0.1 eV, has 6 peaks, of which the lowest in energy and the most prominent are 4.1 at 3.8 eV, 1.7 at 4.7 eV, 2.4 at 5.7 eV and 3.4 at 6.5 eV.", "The remaining notes are on the crystal's structure and ground state.", "Its volume ends 6% smaller than in the measured structure from which it began. The calculation leaves out thermal and zero-point expansion."]}, "run_times": {"this_property": ["HSE06 single point with band energies (46 atoms, 30 k-points, bands at 8 k-points): 56 s on 32 vCPUs (Intel Xeon).", "r²SCAN+rVV10 single point with independent-particle optics (46 atoms, 45 k-points, 194 bands, k·p interpolation between the k-points): 29 s on 16 vCPUs (AMD EPYC).", "r²SCAN+rVV10 single point with independent-particle optics (46 atoms, 45 k-points, 1 k-point for the optics, 59 empty bands): 22 s on 16 vCPUs (AMD EPYC).", "Together these used 43 vCPU-minutes."]}}